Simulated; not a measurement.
{"formula": "Y2AuZn", "space_group": "P4/mmm", "property": "Mössbauer parameters", "of": {"nucleus": "197Au"}, "method": {"name": "r²SCAN", "program": "dft", "known_error": "Those of linear gold(I) were 11 to 38% too small, and those of square-planar gold(III) up to 1.9 mm/s off, most of all where the measured one is near zero."}, "notes": ["Spin–orbit coupling is left out, which can move the gradients at and beside Au. In our tests it moved some heavy elements' by next to nothing, and Bi's in Bi₂Se₃ by over half.", "The line was fitted to shifts from −1.47 to +2.45 mm/s, so one outside that range may be further off."], "values": {"sites": {"Au": {"isomer_shift_mm_per_s": null, "quadrupole_splitting_mm_per_s": 1.2, "Vzz_1e21_V_per_m2": 11.3, "asymmetry": 0, "Vzz_axis": "along c"}}}, "structure": {"cell": {"a": 5.038, "c": 3.594}, "sites": [["Y", "2e", 0, 0.5, 0.5], ["Au", "1a", 0, 0, 0], ["Zn", "1c", 0.5, 0.5, 0]], "relaxed_in": "r²SCAN", "starting_structure": "a calculated one from the Alexandria database"}, "ground_state": {"method": "r²SCAN", "program": "dft", "energy_above_hull_meV_per_atom": 17, "magnetic_order": "none"}, "notes_on_the_results": {"notes": ["The parameters are for atoms at rest. Velocities are for the γ ray of 77.3 keV. The splitting has the sign of eQVzz, for the ground level's tabulated quadrupole moment Q of +547 mb (Stone, IAEA, INDC(NDS)-0833, 2021).", "At Au the isomer shift comes out as +5.71 mm/s.", "By Löwdin's projections in the DFT code, Au's d orbitals hold 9.58 electrons, and dxy + dx²−y² − (dxz + dyz)/2 − dz² is 0.00, with z along the axis of Vzz. These counts move charge from anions to cations, so they compare only between sites with like neighbours, and to about 0.03 electron. A positive imbalance makes Vzz more positive, but uneven p orbitals, which aren't counted, often outweigh it.", "The isomer shift is against a source in Pt, from the density at the nucleus by a straight line that is fitted to the measured shifts of 12 sites. It misses those by nearly a fifth of their range, so the shift isn't given as a value."]}, "run_times": {"this_property": ["r²SCAN single point with electric field gradients (4 atoms, 10,752 k-points): 1.7 min on 4 vCPUs (Intel Xeon).", "r²SCAN single point with electric field gradients on a coarser k-mesh as a check (4 atoms, 4,096 k-points): 28 s on 4 vCPUs (Intel Xeon).", "r²SCAN single point (4 atoms, 2,420 k-points): 18 s on 4 vCPUs (AMD EPYC).", "Together these used 9.8 vCPU-minutes."]}}